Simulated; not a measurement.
{"formula": "CsLiPbS2", "space_group": "C2/m", "property": "refractive index and optical absorption", "method": {"name": "r²SCAN+rVV10 by independent particles, moved to HSE06's gap, without excitons, local fields, phonons or spin–orbit coupling", "program": "dft", "known_error": "In our tests on 54 crystals with direct gaps over 1.2 eV, it missed the refractive index measured below the gap by 3% on average, while Abbe numbers were about a quarter too high, and absorption near the edge was often only half the measured."}, "notes": ["If p, d or f levels of Pb form a band edge, spin–orbit coupling mixes them, which can shrink the spread between polarisations.", "The onsets share the error of HSE06's gap. In our tests on 56 compounds of Tl, Pb or Bi, HSE06 without spin–orbit coupling missed the measured gap by 0.5 eV on average, and was usually too wide.", "Coordinates of k are in the reciprocal axes of the conventional cell.", "The remaining notes are on the crystal's structure and ground state.", "The gap in r²SCAN+rVV10 is typically 20 to 30% too narrow, by our tests.", "With spin–orbit coupling a gap in r²SCAN+rVV10 is usually too narrow, so it needn't be nearer the real one than the gap without."], "caution": "Some of these results are doubtful; see the notes after them.", "structure": {"cell": {"a": 15.007, "b": 4.267, "c": 9.479, "beta": 90.41}, "sites": [["Cs", "4i", 0.1624, 0, 0.1804], ["Li", "4i", 0.1964, 0, 0.5644], ["Pb", "4i", 0.444, 0, 0.2867], ["S", "4i", 0.1534, 0, 0.815], ["S", "4i", 0.3594, 0, 0.5265]], "relaxed_in": "r²SCAN+rVV10", "starting_structure": "a calculated one from the Alexandria database"}, "values": {"refractive_index_at_long_wavelengths": 2.21, "electronic_permittivity": 4.87, "refractive_index_at_589_nm": 2.36, "refractive_index_at_589_nm_by_polarisation": {"at 34° from c": 2.31, "along b": 2.37, "at 34° from a": 2.39}, "birefringence_at_long_wavelengths": 0.042, "birefringence_at_589_nm": 0.077, "abbe_number": null, "onset_of_direct_absorption_at_1_per_μm_eV": 2.69, "onset_above_band_gap_eV": 0.08, "onset_of_direct_absorption_at_10_per_μm_eV": 3.46, "direct_absorption_at_589_nm_per_μm": 0, "efficiency_of_an_ideal_solar_cell_0.5_μm_thick_by_direct_absorption_percent": 8.3}, "ground_state": {"method": "r²SCAN+rVV10", "program": "dft", "energy_above_hull_meV_per_atom": 9, "magnetic_order": "none"}, "notes_on_the_results": {"notes": ["Every transition is moved up by 0.38 eV, which makes the least direct gap 2.65 eV, as in HSE06. The band gap in HSE06 is 2.61 eV, and without phonons nothing is absorbed between the two.", "The transition across r²SCAN+rVV10's least direct gap, at the zone-boundary point k = (1, 0, 0), is allowed: its Kane energy 2|p|²/m is 1.18 eV, as a mean over polarisations.", "Some polarisation reaches 1 per μm at 2.65 eV, and at 3.13 eV all of them do, a spread of 0.48 eV. The first polarisation lies at 18° from a and the last along b, 90° apart.", "Up to 10 eV, the mean ε₂, smoothed by 0.1 eV, has a peak of 9.0 at 5.4 eV.", "The mean index rises by 0.1546 from 656 to 486 nm, for an Abbe number of 8.8, which doesn't count, since the crystal absorbs at or near those wavelengths.", "Sunlight (AM1.5G) offers 4.9 mA/cm² above the band gap of 2.61 eV, of which a film 500 nm thick on a mirror, with no reflection at its front, absorbs 3.9. With only the radiative loss of a perfect absorber with that gap, a film's efficiency would be 8.3%.", "Spin–orbit coupling, which is left out, narrows the least direct gap by 0.20 eV, and may move the onsets by as much."]}, "run_times": {"this_property": ["HSE06 single point with band energies (10 atoms, 48 k-points, bands at 3 k-points): 33 s on 16 vCPUs (Intel Xeon).", "r²SCAN+rVV10 single point with independent-particle optics (10 atoms, 60 k-points, 92 bands, k·p interpolation between the k-points): 53 s on 4 vCPUs (Intel Xeon).", "r²SCAN+rVV10 single point with independent-particle optics (10 atoms, 60 k-points, 1 k-point for the optics, 20 empty bands): 34 s on 4 vCPUs (Intel Xeon).", "Together these used 15 vCPU-minutes."]}}